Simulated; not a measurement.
{"formula": "BaY2Si2O7F2", "space_group": "P-1", "property": "dielectric response", "method": {"name": "r²SCAN perturbation theory, at 0 K", "program": "dft", "known_error": "In our tests against measurements, in r²SCAN, electronic permittivities of main-group and closed-shell compounds were typically 4% too high (65 crystals), and static ones under 20 were 4% off (85, mostly measured at room temperature)."}, "notes": ["The indices and the reflectance, at normal incidence, hold well below the gap and above the vibrations, and the polarisability is by Clausius and Mossotti's relation. A single permittivity is a mean over directions, and the single index and the reflectance follow from the mean electronic permittivity. The principal indices are listed lowest first, and the birefringence is their spread.", "Tensors have x along a and y in the plane of a and b, and a Born tensor is that of the atom at its site's listed position, with a row for each direction of the field. An element's sites are numbered in the structure's order.", "The listed frequencies are harmonic, at Γ and transverse, with each degenerate set given once. Stability away from Γ wasn't calculated.", "The remaining notes are on the crystal's structure and ground state.", "The gap in r²SCAN is typically 20 to 30% too narrow, by our tests."], "structure": {"cell": {"a": 5.168, "b": 6.842, "c": 11.744, "alpha": 92.96, "beta": 102.14, "gamma": 111.48}, "sites": [["Ba", "2i", 0.094, 0.3803, 0.2497], ["Y", "2i", 0.1729, 0.2017, 0.624], ["Y", "2i", 0.3166, 0.1948, 0.9559], ["Si", "2i", 0.2722, 0.9321, 0.218], ["Si", "2i", 0.372, 0.7516, 0.5656], ["O", "2i", 0.0215, 0.2737, 0.7909], ["O", "2i", 0.1272, 0.8534, 0.5558], ["O", "2i", 0.1722, 0.0587, 0.1168], ["O", "2i", 0.2942, 0.554, 0.6399], ["O", "2i", 0.3171, 0.0689, 0.3476], ["O", "2i", 0.4253, 0.7027, 0.4395], ["O", "2i", 0.448, 0.1183, 0.7846], ["F", "2i", 0.2862, 0.8261, 0.9457], ["F", "2i", 0.346, 0.4817, 0.0705]], "relaxed_in": "r²SCAN", "starting_structure": "a measured one from the Crystallography Open Database"}, "values": {"static_permittivity": 9.88, "electronic_permittivity": 3.01, "ionic_permittivity": 6.87, "refractive_index": 1.73, "principal_refractive_indices": [1.718, 1.739, 1.745], "birefringence": 0.027, "reflectance_below_the_gap": 0.072, "electronic_polarisability_Å3_per_formula_unit": 17.9, "static_permittivity_tensor": [[9.9, 0.43, 0.06], [0.43, 10.6, -0.23], [0.06, -0.23, 9.11]], "electronic_permittivity_tensor": [[3.04, -0.02, -0.01], [-0.02, 2.97, -0.03], [-0.01, -0.03, 3.02]], "born_charges_e": [{"site": "Ba", "mean": 2.72, "tensor": [[2.66, -0.15, -0.1], [-0.2, 2.75, 0.19], [-0.14, 0.17, 2.76]]}, {"site": "Y1", "mean": 3.73, "tensor": [[3.92, -0.12, -0.02], [-0.02, 3.77, -0.1], [-0.17, -0.11, 3.51]]}, {"site": "Y2", "mean": 3.78, "tensor": [[3.6, 0.04, -0.04], [0.11, 3.56, -0.14], [0.06, -0.13, 4.18]]}, {"site": "Si1", "mean": 3.06, "tensor": [[3.3, -0.04, 0.21], [-0.15, 2.74, 0.05], [0.15, -0.23, 3.13]]}, {"site": "Si2", "mean": 3.19, "tensor": [[3.16, -0.1, -0.13], [-0.05, 3.26, -0.22], [0.15, 0.02, 3.13]]}, {"site": "O1", "mean": -1.95, "tensor": [[-1.99, -0.06, -0.02], [-0.1, -1.95, 0.24], [-0.05, 0.24, -1.9]]}, {"site": "O2", "mean": -2.03, "tensor": [[-2.27, 0.49, -0.27], [0.5, -1.92, -0.02], [-0.29, -0.05, -1.89]]}, {"site": "O3", "mean": -1.96, "tensor": [[-1.7, -0.09, -0.07], [-0.03, -1.82, 0.38], [-0.12, 0.52, -2.34]]}, {"site": "O4", "mean": -2.01, "tensor": [[-1.76, 0.13, 0.09], [0.05, -2.83, 0.34], [0.07, 0.24, -1.45]]}, {"site": "O5", "mean": -1.94, "tensor": [[-1.72, -0.29, -0.21], [-0.25, -1.9, -0.57], [-0.14, -0.53, -2.2]]}, {"site": "O6", "mean": -1.94, "tensor": [[-2.21, -0.19, 0.58], [-0.16, -1.5, -0.02], [0.54, -0.04, -2.12]]}, {"site": "O7", "mean": -1.97, "tensor": [[-2.53, 0.32, 0.01], [0.28, -1.34, 0.14], [0.05, 0.17, -2.04]]}, {"site": "F1", "mean": -1.35, "tensor": [[-1.47, 0.16, -0.39], [0.13, -1.14, -0.09], [-0.46, -0.08, -1.45]]}, {"site": "F2", "mean": -1.33, "tensor": [[-1.0, -0.11, 0.36], [-0.12, -1.69, -0.17], [0.36, -0.19, -1.3]]}], "infrared_active_frequencies_cm-1": [89, 93, 113, 122, 133, 157, 176, 183, 191, 211, 213, 220, 232, 249, 257, 274, 280, 294, 321, 336, 357, 364, 377, 416, 426, 450, 457, 493, 508, 544, 580, 678, 836, 874, 901, 922, 928, 985, 1041], "permittivity_that_each_adds": [0.69, 0.14, 0.38, 0.1, 0.28, 0.1, 0.26, 0.42, 0.16, 0.44, 0.36, 0.13, 0.28, 0.48, 0.42, 0.13, 0.46, 0.09, 0.11, 0.22, 0.09, 0.04, 0.02, 0.06, 0.2, 0.03, 0.02, 0.14, 0.04, 0.05, 0.01, 0.05, 0.06, 0.13, 0.03, 0.11, 0.02, 0.08, 0.05], "other_optical_frequencies_cm-1": [65, 85, 96, 106, 136, 145, 161, 168, 175, 178, 191, 200, 213, 219, 229, 238, 251, 259, 284, 294, 307, 317, 348, 365, 369, 390, 403, 421, 456, 469, 504, 528, 559, 573, 685, 851, 887, 904, 935, 952, 974, 998], "highest_polar_longitudinal_frequency_cm-1": 1080}, "ground_state": {"method": "r²SCAN", "program": "dft", "energy_above_hull_meV_per_atom": 0, "magnetic_order": "none"}, "notes_on_the_results": {"notes": ["Of the 6.87 that the ions add to the mean permittivity, 0.69 comes from the vibration at 89 cm⁻¹ (kinetic energy 57% Ba, 19% Y and 13% O). The polar vibrations' mean frequency, weighted by what each adds and taken over inverse squares, is 169 cm⁻¹.", "The lowest optical vibration's kinetic energy is 68% Ba and 17% F, and the highest one's 56% O and 43% Si.", "The structure's symmetry forbids piezoelectricity."]}, "run_times": {"this_property": ["r²SCAN DFPT Γ-point phonons, permittivity and Born charges with their ground state (28 atoms, 30 k-points, further k-points of its own for the field's response): 90 s on 16 vCPUs (AMD EPYC)."]}}